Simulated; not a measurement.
{"formula": "La3CoGaS7", "space_group": "P6_3", "property": "a calculation that gave no result", "of": {"calculation": "magnetocrystalline anisotropy", "settings": {"functional": "r2SCAN", "self-consistent": false}}, "method": {"name": "magnetocrystalline anisotropy, for the crystal as relaxed in r²SCAN", "program": "dft"}, "notes": ["The remaining notes are on the crystal's structure and ground state.", "r²SCAN can choose the wrong magnetic order, or give one to a crystal that really has none."], "caution": "The crystal's structure or ground state is in some doubt; see the notes after the results.", "structure": {"cell": {"a": 10.185, "c": 6.088}, "sites": [["La", "6c", 0.143, 0.3736, 0], ["Co", "2a", 0, 0, 0.2938], ["Ga", "2b", "1/3", "2/3", 0.4202], ["S", "2b", "1/3", "2/3", 0.7873], ["S", "6c", 0.0882, 0.2261, 0.553], ["S", "6c", 0.098, 0.5788, 0.2744]], "relaxed_in": "r²SCAN", "starting_structure": "a measured one from the Crystallography Open Database"}, "ground_state": {"method": "r²SCAN", "program": "dft", "energy_above_hull_meV_per_atom": 3, "magnetic_order": "antiferromagnetic", "kind_of_order_is_decided_in_this_method": false}, "notes_on_the_results": {"notes": ["The anisotropy is not settled, since the spins' response to spin–orbit coupling comes out unstable. An unstable response may be the method's fault, or the calculated collinear order may be no minimum.", "The remaining notes are on the crystal's structure and ground state.", "The magnetic order is undecided, since the states that were compared may fill their orbitals differently.", "In its magnetic order, a distortion shifts atoms by up to 0.04 Å, which is averaged out in the structure that is given.", "Without a U, the gap in r²SCAN of a compound with moments on an open d shell can be several times too narrow."]}, "run_times": {"this_calculation": ["r²SCAN single point with force-theorem magnetic anisotropy, stopped by an error, 3 runs (48 atoms, 12 k-points, spin-polarised): 9.4 to 15 min each on 16 vCPUs (AMD EPYC), summing to 34 min."]}}